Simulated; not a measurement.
{"material": "amorphous Si₄₃N₂₇C₂₁H₉ at 2.429 g/cm³", "nominal_atomic_percent": {"C": 21.0, "H": 9.0, "N": 27.0, "Si": 43.0}, "how_its_cells_were_made": "Learned potentials (NEPs) cooled 6 melts of about 109 atoms (starting temperature 3800 to 4000 K) at 8.2 to 35 K/ps, at the stated density. Of several coolings of each, the amorphous one of lowest energy was annealed by the learned potential PET-MAD. The amorphous ones were 4 from the NEP fitted to PBEsol. VASP, in r²SCAN+rVV10 without spin, then relaxed each glass's atoms at 0 K. Springs hindered gas molecules from forming while it was hot. The density is an input. So fast a quench leaves far more dangling bonds than a real film has, and the composition may really crystallise or unmix.", "cell": "Number 1 of 4. One cell's values scatter about the glass's.", "atoms_in_the_cell": {"C": 23, "H": 10, "N": 30, "Si": 47}, "structure": {"method": "A learned potential's quench, last relaxed in r²SCAN+rVV10 by our DFT code.", "cubic_cell_side_angstrom": 11.148, "positions_angstrom": {"C": [[9.29, 10.44, 7.53], [2.45, 6.31, 6.08], [9.98, 2.97, 4.86], [5.16, 3.21, 8.18], [0.62, 5.37, 7.61], [9.12, 9.13, 4.66], [11.11, 7.38, 2.09], [3.43, 1.14, 1.17], [0.83, 1.01, 10.96], [10.84, 11.11, 4.89], [5.8, 2.33, 5.05], [7.59, 4.56, 6.34], [2.88, 3.27, 6.16], [10.07, 6.2, 5.07], [7.59, 7.54, 6.79], [7.68, 3.77, 0.47], [6.29, 1.62, 10.87], [2.02, 4.11, 0.99], [10.28, 4.57, 2.15], [0.63, 1.82, 2.57], [8.52, 0.52, 3.45], [6.5, 10.43, 5.73], [2.61, 9.09, 2.35]], "H": [[5.04, 8.61, 7.41], [5.29, 9.36, 0.6], [9.7, 8.36, 11.0], [6.36, 9.85, 2.27], [10.09, 1.72, 8.86], [8.07, 8.31, 7.43], [2.85, 8.98, 6.73], [2.35, 3.23, 8.97], [9.19, 9.82, 8.43], [5.67, 7.32, 1.17]], "N": [[8.56, 6.15, 0.64], [3.39, 3.24, 3.46], [4.97, 7.9, 4.84], [1.05, 4.61, 3.99], [4.47, 0.41, 3.49], [7.79, 1.49, 2.55], [5.58, 2.85, 2.16], [4.79, 4.38, 10.95], [10.84, 3.77, 10.3], [7.29, 6.8, 4.08], [1.96, 7.64, 8.83], [6.8, 9.3, 3.01], [4.87, 10.24, 0.83], [3.43, 5.4, 9.17], [6.59, 5.57, 9.19], [7.52, 4.31, 3.37], [4.61, 0.46, 9.26], [1.12, 9.1, 11.04], [2.02, 10.45, 8.63], [9.51, 1.39, 0.38], [10.83, 10.26, 1.98], [5.01, 5.13, 4.94], [0.28, 8.53, 6.74], [2.87, 6.8, 0.37], [3.76, 0.39, 6.32], [3.11, 6.19, 3.2], [5.14, 7.39, 2.03], [0.17, 6.23, 10.64], [9.01, 5.49, 8.96], [7.08, 1.55, 7.69]], "Si": [[5.94, 8.6, 6.23], [10.54, 2.04, 10.23], [9.93, 10.33, 3.47], [3.32, 2.81, 7.93], [7.59, 10.19, 4.24], [4.78, 0.52, 11.04], [0.27, 4.67, 0.56], [11.0, 3.32, 3.39], [5.1, 0.45, 5.16], [2.3, 1.45, 6.01], [6.5, 2.94, 6.76], [10.91, 6.01, 3.28], [8.57, 7.45, 5.1], [2.5, 4.59, 2.87], [0.88, 8.98, 1.78], [7.94, 5.22, 10.37], [6.75, 5.25, 4.64], [3.69, 10.56, 2.13], [7.98, 0.28, 6.82], [8.45, 4.76, 1.82], [10.69, 5.15, 9.16], [0.36, 6.82, 6.33], [5.89, 3.29, 0.55], [3.24, 5.15, 10.99], [1.32, 10.57, 10.19], [1.17, 0.73, 4.14], [6.8, 2.69, 3.35], [6.04, 7.84, 3.42], [9.27, 4.45, 5.49], [10.01, 7.14, 0.62], [3.38, 7.44, 1.98], [7.66, 5.86, 7.77], [7.91, 1.87, 0.78], [2.34, 6.13, 8.01], [1.87, 2.08, 1.06], [1.65, 4.62, 5.89], [10.83, 0.72, 1.32], [9.38, 1.24, 5.04], [3.33, 0.46, 8.04], [4.3, 3.53, 4.94], [5.94, 1.66, 9.01], [3.87, 6.51, 4.81], [4.22, 1.93, 2.63], [5.07, 4.73, 9.24], [1.75, 8.95, 7.7], [10.25, 9.8, 6.14], [1.61, 7.5, 10.51]]}}, "density": {"method": "It's an input.", "g_per_cm3": 2.43}, "pressure": {"method": "The static pressure at that density, in r²SCAN+rVV10 by our DFT code.", "known_error": "It was within 1.5 GPa of VASP's in 19 films. It depends on the quench, and isn't a prediction of a deposited film's stress.", "gpa": -8.7}, "thermal_conductivity": {"method": "Calculated by the harmonic theory of Allen and Feldman, in r²SCAN+rVV10 without spin, by our plane-wave PAW DFT code. That relaxed the cell's atoms again at its volume, to 0.003 eV/Å, and found its force constants by perturbation theory, at 500 eV and the k-point (¼, ¼, ¼). They were interpolated to 4×4×4 wavevectors, with the long-ranged forces of the Born charges. A mode's diffusivity sums its couplings to the others by the heat flux, and we gave that sum's delta function a Gaussian's standard deviation of 1.7 meV, which is four spacings of the lower half of the modes. The modes have Bose–Einstein statistics, and the structure is frozen at every temperature. Anharmonicity, the long free paths of sound waves, any electrons' heat and a film's interfaces are left out.", "known_error": "It failed its check, and can read far too low. For 17 films of silicon nitride, silicon and carbon at room temperature, it gave a median 0.7 of the measured value, and 0.4 to 1.0 for eight in ten. It told them apart no better than one constant does. Hydrogenated silicon came out at a third of the measured value, and a bulk diamond-like carbon at under a tenth. Three carbon films read 0.8 to 1.5 at room temperature, and 0.4 to 0.9 at 100 K.", "cautions": ["Some of these results are doubtful; see the notes after them."], "at_300_k_w_per_m_k": 1.09, "along_x_y_and_z_at_300_k_w_per_m_k": [1.1, 1.12, 1.04], "by_temperature_w_per_m_k": {"100 K": 0.42, "150 K": 0.665, "200 K": 0.851, "250 K": 0.986, "300 K": 1.09, "400 K": 1.22, "500 K": 1.29, "600 K": 1.34}, "notes_on_the_results": {"cautions": ["In this cell, halving or doubling the Gaussian changes the value at 100 K by 19%."]}}, "dielectric_response": {"method": "Perturbation theory in r²SCAN+rVV10 by our DFT code, on a shifted 2×2×2 mesh, with the ions' part from the harmonic modes at Γ. One soft mode can dominate that part in a cell.", "known_error": "These weren't checked against measurements, and defect levels in a quenched cell's gap can inflate them. In 16 cells the electronic constant was a median 7% above that of a method in VASP, and the static one 11%.", "electronic_dielectric_constant": 5.35, "static_dielectric_constant": 9.04, "mean_born_charges_e": {"C": -2.31, "H": -0.07, "N": -2.61, "Si": 2.81}}, "notes_on_the_results": {"remarks": ["2 of the 6 melts ended with crystallites or stacked layers, and are left out."]}, "run_times": ["r²SCAN+rVV10 relaxation, perturbation theory with a field and Allen–Feldman sums in our DFT code (110 atoms): 765 s on 16 vCPUs (AMD EPYC)."]}